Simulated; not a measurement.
{"formula": "Zn2Ta2O7", "space_group": "C2/c", "property": "Seebeck coefficient against doping and temperature", "of": {"carriers": "electrons"}, "method": {"name": "Boltzmann equation at a constant relaxation time, on r²SCAN's bands with spin–orbit coupling", "program": "The DFT code and BoltzTraP2 26.3.1", "known_error": "In our only tests with gaps over 1 eV in r²SCAN, on three oxides and TiCoSb, whose gaps reach 2.2 eV, it fell short of all 14 measured coefficients, typically by a third. Our checks add no k-points between the lines that a note describes, so a value can occasionally be off by several times what they show, above all where many bands cross near an edge, as in a supercell."}, "notes": ["Each mass is that of one parabolic band with as many electrons and the same conductivity or Seebeck coefficient.", "The values without an axis are for grains of all orientations side by side. In so low a symmetry the axes are the conductivity's principal ones, which are found anew at each doping and temperature.", "While one sign of carrier conducts, the coefficient depends on how the relaxation time changes with energy, and not on its length. The second set of values has scattering in proportion to the density of states, which in doped crystals missed measurements by more, nearly always falling short, and sometimes had the wrong sign.", "The highest power factor is sought among the dopings of 10¹⁷ to 10²¹ per cm³ that give the coefficient the carriers' own sign, and leave the Fermi level within 0.5 eV of the gap.", "Doping only moves the Fermi level in the static crystal's bands, which is crude at 10²¹ per cm³. Phonon drag and polarons are left out, and whether the crystal can be so doped or so heated isn't calculated.", "The remaining notes are on the crystal's structure and ground state.", "In a wide-gap oxide of Ti, V, Nb, Ta, Mo or W, the gap in r²SCAN is typically 0 to 15% below the measured edge of absorption, by our tests."], "caution": "The crystal's structure or ground state is in some doubt; see the notes after the results.", "structure": {"cell": {"a": 6.713, "b": 8.558, "c": 11.084, "beta": 111.13}, "sites": [["Zn", "8f", 0.203, 0.0646, 0.4962], ["Ta", "8f", 0.3002, 0.2179, 0.804], ["O", "4e", 0, 0.7502, 0.25], ["O", "8f", 0.1121, 0.1172, 0.0777], ["O", "8f", 0.1547, 0.2945, 0.3586], ["O", "8f", 0.186, 0.4738, 0.1236]], "relaxed_in": "r²SCAN", "starting_structure": "a guess, made by putting other elements into another crystal's structure, and relaxing or resizing it with learned potentials"}, "values": {"net_doping_per_cm3": [1e+18, 1e+19, 1e+20, 1e+21], "seebeck_coefficient_microvolt_per_K": {"300 K": [-595, -397, -206, -59], "600 K": [-681, -483, -287, -109], "900 K": [-731, -532, -335, -146]}, "seebeck_coefficient_with_scattering_by_density_of_states_microvolt_per_K": {"300 K": [-547, -350, -161, -8], "600 K": [-626, -428, -232, -47], "900 K": [-676, -478, -280, -87]}, "seebeck_coefficient_by_axis_microvolt_per_K": {"best conducting": {"300 K": [-594, -396, -205, -59], "600 K": [-678, -480, -284, -103], "900 K": [-724, -525, -328, -136]}, "second": {"300 K": [-589, -391, -200, -49], "600 K": [-676, -478, -283, -111], "900 K": [-736, -538, -341, -158]}, "third": {"300 K": [-611, -414, -222, -73], "600 K": [-699, -501, -304, -122], "900 K": [-744, -546, -348, -156]}}, "conductivity_over_relaxation_time_1e18_per_ohm_m_s": {"300 K": [0.014, 0.14, 1.3, 10], "600 K": [0.01, 0.1, 1.0, 7.5], "900 K": [0.0071, 0.071, 0.69, 5.5]}, "conductivity_over_relaxation_time_by_axis_1e18_per_ohm_m_s": {"best conducting": {"300 K": [0.023, 0.23, 2.2, 17], "600 K": [0.017, 0.17, 1.7, 12], "900 K": [0.012, 0.11, 1.1, 8.7]}, "second": {"300 K": [0.012, 0.12, 1.2, 7.9], "600 K": [0.0087, 0.086, 0.83, 6.0], "900 K": [0.0059, 0.059, 0.58, 4.6]}, "third": {"300 K": [0.006, 0.06, 0.6, 5.7], "600 K": [0.0052, 0.052, 0.51, 4.3], "900 K": [0.0038, 0.038, 0.38, 3.2]}}, "fermi_level_above_the_conduction_band_bottom_eV": {"300 K": [-0.12, -0.06, 0.01, 0.14], "600 K": [-0.29, -0.17, -0.05, 0.1], "900 K": [-0.51, -0.33, -0.15, 0.06]}, "conductivity_mass_in_electron_masses": {"300 K": [2.1, 2.1, 2.1, 2.8], "600 K": [2.7, 2.7, 2.8, 3.8], "900 K": [4.0, 4.0, 4.1, 5.1]}, "seebeck_mass_in_electron_masses": {"300 K": [2.2, 2.2, 2.2, 2.0], "600 K": [2.1, 2.1, 2.1, 2.0], "900 K": [2.1, 2.1, 2.1, 2.0]}, "highest_power_factor_over_relaxation_time_1e10_W_per_m_K2_s": {"300 K": 6.2, "600 K": 11, "900 K": 13}, "doping_at_that_power_factor_per_cm3": {"300 K": 2e+20, "600 K": 4e+20, "900 K": 6e+20}, "seebeck_coefficient_at_that_power_factor_microvolt_per_K": {"300 K": -152, "600 K": -176, "900 K": -188}, "gap_of_these_bands_eV": 4.22}, "ground_state": {"method": "r²SCAN", "program": "dft", "energy_above_hull_meV_per_atom": 77, "magnetic_order": "none"}, "notes_on_the_results": {"notes": ["The bands have a gap of 4.22 eV, against a gap of 4.24 eV without spin–orbit coupling.", "Within 0.3 eV of their bottom, the conduction bands have minima at the zone-boundary point k = (0, 1, 0) (one valley) and at a point near k = (0.56, 0, −0.75) (2 valleys, 0.27 eV higher). Here k is in the reciprocal axes of the conventional cell. Valleys with a barrier of under 15 meV between them count as one. Where two bands cross, the interpolation can make the crossing look like a valley.", "The sums count the calculated bands' states within 1.2 eV of the band edges, with BoltzTraP2's limit on the Fermi function's argument (fd._FD_XMAX) set to 60. For the second set, our script finds the mean squared velocity at each energy in bins of 0.005 meV, on up to eight randomly shifted k-meshes.", "BoltzTraP2 interpolated the bands from 591 k-points that symmetry leaves distinct, and misses further points near the edges by about 1 meV. The crystal's lattice planes lie up to 10.3 Å apart, so each k-point near a band edge was put on a line of 12 across the zone, at right angles to those planes. As a check, the sums were repeated with lines of half as many, and with a Fourier series that is smoother from one line to the next, each time with other random shifts. That changes the given tables of Seebeck coefficients and conductivities by 2% or less, with a coefficient's size taken as at least 86 μV/K and at most 500.", "The remaining notes are on the crystal's structure and ground state.", "The crystal's relaxation moved far from the starting structure.", "Learned potentials relaxed some other structures of this formula and put them higher, and DFT didn't calculate them, so one may still be lower."]}, "run_times": {"this_property": ["r²SCAN+SOC single point with band energies, 2 runs (22 atoms, 32 k-points): 19 s (bands at 44 k-points) and 46 s (bands at 181 k-points) on 16 vCPUs (AMD EPYC).", "r²SCAN+SOC single point with band energies, 2 runs (22 atoms, 32 k-points, bands at 206 k-points): 83 s to 2.8 min each on 16 vCPUs (Intel Xeon).", "BoltzTraP2, band interpolation and Boltzmann transport, 3 runs (22 atoms, 20 bands): from 20 s (300 irreducible k-points) to 32 s (591 irreducible k-points) on 4 vCPUs (AMD EPYC), summing to 83 s.", "BoltzTraP2, band interpolation and search for valleys (22 atoms, 20 bands, 185 irreducible k-points): 2 s on 4 vCPUs (AMD EPYC).", "Together these used 90 vCPU-minutes."]}}